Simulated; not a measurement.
{"formula": "Dy3NTe3", "space_group": "P2_1/c", "property": "large polarons", "method": {"name": "r²SCAN+rVV10, by Fröhlich's model and Feynman's solution of it, from the band masses, the Born charges and the vibrations at Γ, with the response to a field in r²SCAN", "program": "our DFT code", "known_error": "In our tests on six simple semiconductors and halides, the electrons' coupling lay within 20% of the value that follows from measurements in five (listed by Devreese, arXiv:cond-mat/0004497) and was half of it in CuCl (whose measured phonon we took from memory), and holes, edges of d or f bands and compounds of Pb, Bi or Po weren't tested; none of those tests used our PAW files with 4f in the core."}, "notes": ["Spin–orbit coupling is left out. Where an edge is made of the levels of Te, other than s levels, it can change that carrier's mass severalfold, and the other values change with the mass.", "With 4f held in the core, the band edges are those of the other electrons, and the real crystal may have a 4f level between them.", "Masses are in electron masses, at the polar phonons' energy from each band edge, and α is the Fröhlich coupling. The model leaves out short-range forces, which can trap a carrier whatever its α.", "Here k is in the reciprocal vectors of the cell that is given.", "The remaining notes are on the crystal's structure and ground state.", "Dy is calculated as trivalent, with its 4f electrons held in the core, so their moment and levels are left out. Its PAW file is pslibrary's, regenerated with an added f projector that was set by agreement with VASP.", "The gap in r²SCAN+rVV10 is typically 20 to 30% too narrow, by our tests.", "With spin–orbit coupling a gap in r²SCAN+rVV10 is usually too narrow, so it needn't be nearer the real one than the gap without.", "The ground state's values with spin–orbit coupling are our DFT code's without it, plus the changes that VASP finds in r²SCAN, since our DFT code can't add it with our PAW files that hold 4f electrons in the core."], "caution": "Some of these results are doubtful; see the notes after them.", "values": {"electron_frohlich_coupling": null, "electron_polaron_binding_meV": null, "electron_polaron_mass_m_e": null, "hole_frohlich_coupling": 1.07, "hole_polaron_binding_meV": 26, "hole_polaron_mass_m_e": 0.48, "mean_longitudinal_polar_phonon_meV": 24}, "structure": {"cell": {"a": 8.056, "b": 11.887, "c": 8.602, "beta": 109.09}, "sites": [["Dy", "4e", 0.1021, 0.0229, 0.3612], ["Dy", "4e", 0.2676, 0.7094, 0.1555], ["Dy", "4e", 0.3403, 0.0885, 0.7952], ["N", "4e", 0.1736, 0.5347, 0.1237], ["Te", "4e", 0.0079, 0.234, 0.6873], ["Te", "4e", 0.2745, 0.5196, 0.5841], ["Te", "4e", 0.4537, 0.1901, 0.5162]], "relaxed_in": "r²SCAN+rVV10", "starting_structure": "a calculated one from the Materials Project"}, "ground_state": {"method": "r²SCAN+rVV10", "program": "our DFT code", "energy_above_hull_meV_per_atom": 0, "magnetic_order_without_4f_moments": "none"}, "notes_on_the_results": {"notes": ["ε∞ is 8.56 and ε₀ is 18.7, and 1/ε∞ − 1/ε₀, as a mean over directions, is 0.0633. The longitudinal polar modes that screen most lie between 10 and 70 meV. One mean stands for them only roughly.", "Electrons, at the zone-boundary point k = (0.5, 0, 0): the conductivity mass is 1.2, and α uses ⟨√m⟩² = 1.3. Summed over the polar modes, α is 1.81, and with a mean phonon of 24 meV the length √(ħ/2mω) is 11.0 Å. The polaron is bound by 45.0 meV, and its mass is 1.8. By direction and band, the masses run from about 0.77 to 2.5 or more, so one mass stands for them only roughly. None of these numbers for the electrons counts as a value, since in r²SCAN+rVV10 another valley at Γ, or a flat stretch of the band, lies within 0.05 eV of their edge, and the model leaves that out.", "Holes, at Γ: the conductivity mass is 0.38, and α uses ⟨√m⟩² = 0.45. Summed over the polar modes, α is 1.07, and with a mean phonon of 24 meV the length √(ħ/2mω) is 18.8 Å. The polaron is bound by 26.4 meV, and its mass is 0.48. With the band's anisotropy, the coupling is taken to add to the polaron's mass as α = 1.29 would in a round band. By direction and band, the masses run from about 0.19 to 0.95 or more, so one mass stands for them only roughly.", "With so narrow a calculated gap, ε∞ and a light band's mass can be far off, and the polarons' values with them.", "The remaining notes are on the crystal's structure and ground state.", "Learned potentials relaxed some other structures of this formula and put them higher, and DFT didn't calculate them, so one may still be lower.", "The ground state's band edges weren't searched for again with spin–orbit coupling, so its gap with that may be too wide."]}, "run_times": {"this_property": ["Our DFT code, r²SCAN+rVV10 finite-difference Γ-point phonons with their ground state (28 atoms, 32 k-points): 84 min on 16 vCPUs (Intel Xeon).", "Our DFT code, r²SCAN DFPT permittivity and Born charges with their ground state (28 atoms, 32 k-points, 144-point k-mesh for the field's response in a reduced basis): 25 min on 16 vCPUs (AMD EPYC).", "Our DFT code, r²SCAN+rVV10 single point with band energies, 4 runs (28 atoms, 12 k-points): from 21 s (bands at 5 k-points) to 1.8 min (bands at 105 k-points) on 16 vCPUs (Intel Xeon), summing to 4.2 min.", "Together these used 30 vCPU-hours."]}}